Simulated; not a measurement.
{"formula": "Sr2CrO3Cl", "space_group": "P4/nmm", "property": "magnetocrystalline anisotropy and orbital moments", "method": {"name": "r²SCAN with spin–orbit coupling, in the projected form, by second variation", "program": "dft", "known_error": "Our tests hardly cover such a crystal, and so don't give its error. r²SCAN has no unique form for spins that can tilt. On 60 random magnets with small cells, in the DFT code but with older PAW data and coarser k-meshes, the spin–orbit part in its multicollinear form, which we trust less, differed from the projected form's by a median of 21%, and had the other sign for 6. In the projected form, second variation came within 10% of self-consistent runs for 56 of the 58 of those that had both."}, "notes": ["These values belong to the calculated collinear order, which may well not be the real one, and another order would have others.", "In the calculated order, spins are opposed in all of the Cr–Cr pairs at 3.94 Å and in none at 5.57 Å. The real crystal's pattern can be another.", "Spin–orbit coupling is added to the collinear state by second variation. In r²SCAN the spin moments within atomic spheres are Cr ±2.24 μB. This calculation leaves out the U, so its moments and gap differ from the ground state's. Without spin–orbit coupling, and on a rough k-mesh, the gap is about 2.2 eV.", "The anisotropy is for 0 K, and includes the dipolar energy. We haven't tested the orbital moments against measurements.", "An element's sites are numbered as they come in the structure.", "The remaining notes are on the crystal's structure and ground state.", "In our tests on oxides, the gap in r²SCAN with a U missed measured ones by 0.5 eV on average, and was about as often too wide as too narrow.", "r²SCAN+U can choose the wrong magnetic order, or give one to a crystal that really has none."], "caution": "The crystal's structure or ground state is in some doubt; see the notes after the results.", "structure": {"origin_choice": 2, "cell": {"a": 3.937, "c": 14.099}, "sites": [["Sr", "2c", 0.25, 0.25, 0.0952], ["Sr", "2c", 0.25, 0.25, 0.3411], ["Cr", "2c", 0.25, 0.25, 0.7888], ["O", "2c", 0.25, 0.25, 0.9223], ["O", "4f", 0.75, 0.25, 0.2283], ["Cl", "2c", 0.25, 0.25, 0.5797]], "relaxed_in": "r²SCAN+U (U = 1 eV on Cr)", "starting_structure": "a calculated one, made by putting other elements into a structure from the Materials Project or the Crystallography Open Database and relaxing it with the learned potential PET-OMat"}, "values": {"anisotropy_constant_MJ_per_m3": -0.016, "anisotropy_energy_meV_per_magnetic_atom": -0.011, "easy_plane_at_right_angles_to": "c", "direction_is_clear_of_the_known_error": false, "orbital_moments_μB": {"spins along c": {"Cr": -0.022, "O1": 0.0}, "spins along [1 −1 0]": {"Cr": -0.025, "O1": 0.002}}}, "ground_state": {"method": "r²SCAN+U", "program": "dft", "energy_above_hull_meV_per_atom": 0, "magnetic_order": "antiferromagnetic"}, "notes_on_the_results": {"notes": ["These values may be far off, even in sign, since it is an insulator whose Cr has 3 of one spin's d orbitals, and none of the other's, over 80% full, but doesn't lie in an octahedron of anions.", "The spins come out lying in the plane at right angles to c. Along c they cost 0.0110 meV per magnetic atom more, so K = −0.0161 MJ/m³. K is less than semilocal functionals usually miss by in an insulator, so which direction is easier isn't settled. The order has less symmetry than the crystal, and these directions are for one of its domains.", "In meV per magnetic atom, the energy along [1 −1 0] less that along c is made of −0.0250 from spin–orbit coupling in second variation and +0.0141 from the dipolar fields between the atoms (without a sample's shape). Half the change in each element's spin–orbit energy is Sr −0.0042, Cr −0.0232, O +0.0018, Cl +0.0004. That splits what two elements cause together equally between them, and would add up to the first part if second order were exact.", "Orbital moments are means over a site's atoms, projected on orthogonalised (Löwdin) atomic orbitals, in second variation, and positive where parallel to the atom's spin.", "The dipolar part is summed over the spin density of the run without spin–orbit coupling. It leaves out each atom's field on itself, taking an atom to be all the points that lie nearest to it. With touching spheres as the atoms, it would be +0.0166 meV per magnetic atom, in place of +0.0141.", "In its projected form, r²SCAN sees the spin density only along the direction that is being tested, so a tilt of the spins away from that direction has no exchange field.", "The finest k-mesh has 192 points, with a smearing of 0.05 eV. The directions are compared by their free energies at that smearing. The PAW data and the cutoff, of 594 eV, are the defaults of the DFT code.", "The remaining notes are on the crystal's structure and ground state.", "In rougher runs, whose k-points may differ, another magnetic order lies only 1.7 meV per Cr above the one that is given, and has a gap in r²SCAN+U that is about 0.4 eV narrower."]}, "run_times": {"this_property": ["r²SCAN single point (28 atoms, 24 k-points, spin-polarised): 27 s on 8 vCPUs (Intel Xeon).", "NumPy and SciPy, dipolar sum over the spin density: 22 s on 8 vCPUs (Intel Xeon).", "r²SCAN single point with force-theorem magnetic anisotropy, continued from the converged state, 2 runs (28 atoms, 24 k-points, spin-polarised): 1.8 min and 5.2 min (192-point k-mesh for the non-self-consistent bands) on 8 vCPUs (Intel Xeon).", "Together these used 62 vCPU-minutes."]}}